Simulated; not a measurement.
{"formula": "Ra2NpO2(PO4)2", "space_group": "C2/m", "property": "relaxed structure and formation energy", "method": {"name": "r²SCAN", "program": "dft", "known_error": "On compounds of Pa to Cm in our tests, with or without rVV10, it missed over 50 measured formation enthalpies by 0.07 to 0.08 eV per atom and 147 volumes by 2.2% on average."}, "notes": ["DFT took every step of the relaxation. No distortion of lower symmetry was looked for, except any that an order of spins or orbitals brings, so the crystal may be unstable against one.", "The values with spin–orbit coupling rest on a further run, with no atom moved and the spins started along c. All the others leave it out. With Pa to Cm we haven't tested the coupling's effect on the formation energy against measurement, and it can differ much between functionals and between programs.", "The hull is built from a list of measured and predicted phases of these elements, in the same method. Most of those were relaxed by a learned potential and then loosely by DFT, which in a few left the potential's cell as it was.", "In our tests the cohesive energies of Th to Cm missed by up to 1 eV per atom.", "A label such as O1 counts that element's sites, in the structure's order.", "The formation energy is relative to bcc Ra, α-Np, black P (measured enthalpies usually start from red P or else from white P, which lies higher) and O₂ molecules.", "Our list of phases has no other structure of this formula, so none was compared.", "Nearly all the compounds of Ra from which the hull is built are copies of like elements' compounds, so a missing competing phase is likelier than usual.", "A partly filled 5f shell has several states in r²SCAN, and a calculation can end in one that is up to 0.1 eV per atom above the lowest, with another gap and another ranking of the magnetic orders.", "The moments on neptunium are the spins alone, without the orbital moment, which opposes the spin and is usually as large or larger. The real moments on neptunium, and their order, may be quite different, or they may vanish.", "Radium and neptunium have no stable isotopes, so this crystal is radioactive.", "With spin–orbit coupling a gap in r²SCAN is usually too narrow, so it needn't be nearer the real one than the gap without.", "r²SCAN can choose the wrong magnetic order, or give one to a crystal that really has none."], "caution": "Some of these results are doubtful; see the notes after them.", "values": {"formation_energy_eV_per_atom": -3.016, "energy_above_hull_meV_per_atom": 0, "cohesive_energy_eV_per_atom": 5.85, "band_gap_eV": 1.49, "gap_is_direct": true, "least_direct_gap_eV": 1.49, "density_g_per_cm3": 6.11, "volume_Å3_per_atom": 16.51, "magnetic_order": "ferromagnetic", "kind_of_order_is_decided_in_this_method": false, "net_moment_μB_per_formula_unit": 1.0, "formation_energy_with_spin_orbit_eV_per_atom": -3.022, "band_gap_with_spin_orbit_eV": 1.09, "dimensions_of_bonding": 3, "is_polar": false, "nearest_neighbours_Å": {"P–O": 1.51, "Np–O": 1.77, "Ra–O": 2.72}, "neighbours": {"Ra": "11 O at 2.72 to 3.30 Å", "Np": "6 O (2 at 1.77 and 4 at 2.28 Å, the nearest two 180° apart) [NpO₆ octahedron, uneven bonds, angles 82 to 98°]", "P": "4 O (1 at 1.51, 1 at 1.52 and 2 at 1.57 Å)", "O1": "1 Np at 1.77 Å and 2 Ra at 3.30 Å", "O2": "1 P at 1.52 Å and 3 Ra (1 at 2.97 and 2 at 3.03 Å)", "O3": "1 P at 1.51 Å and 2 Ra at 2.72 and 2.82 Å", "O4": "1 P at 1.57 Å, 1 Np at 2.28 Å and 2 Ra at 3.08 Å"}, "shortest_distances_of_other_pairs_Å": {"Ra–P": 3.45}, "lowest_mixture_of_other_formulas": [{"formula": "Ra2P2O7", "space_group": "Pnma", "share_of_atoms": 0.489, "formation_energy_eV_per_atom": -2.963, "structure_is_by_analogy": true}, {"formula": "RaNp(PO4)2", "space_group": "C2/c", "share_of_atoms": 0.267, "formation_energy_eV_per_atom": -3.061, "structure_is_by_analogy": true}, {"formula": "RaNp2O7", "space_group": "I4_1/amd", "share_of_atoms": 0.222, "formation_energy_eV_per_atom": -3.171, "structure_is_by_analogy": true}, {"formula": "O2", "space_group": "C2/m", "share_of_atoms": 0.022, "formation_energy_eV_per_atom": -0.028, "structure_is_from": "the Materials Project"}], "energy_above_that_mixture_meV_per_atom": -46}, "structure": {"cell": {"a": 12.837, "b": 5.483, "c": 7.206, "beta": 102.46}, "sites": [["Ra", "4i", 0.3367, 0, 0.2925], ["Np", "2a", 0, 0, 0], ["P", "4i", 0.3565, 0, 0.7781], ["O", "4i", 0.0324, 0, 0.7731], ["O", "4i", 0.2482, 0, 0.6415], ["O", "4i", 0.448, 0, 0.6761], ["O", "8j", 0.1358, 0.2744, 0.0853]], "relaxed_in": "r²SCAN", "before_relaxation": {"source": "a guess, made by putting other elements into another crystal's structure, with its cell estimated from like compounds, by learned potentials and a fit to DFT's volumes", "space_group": "C2/m", "cell": {"a": 12.808, "b": 5.489, "c": 7.154, "beta": 102.04}, "sites": [["Ra", "4i", 0.3378, 0, 0.2924], ["Np", "2a", 0, 0, 0], ["P", "4i", 0.3539, 0, 0.7714], ["O", "4i", 0.034, 0, 0.7659], ["O", "4i", 0.2454, 0, 0.6269], ["O", "4i", 0.4493, 0, 0.6723], ["O", "8j", 0.1402, 0.2727, 0.0897]]}}, "notes_on_the_results": {"notes": ["Another state ties with parallel spins, which are shown by convention.", "The lowest orders that were compared lie within 1 meV per magnetic atom of each other, so in this method the crystal would order only below about 10 K, if at all, unless other pairs of spins couple more strongly.", "Through its 11 O, Ra shares edges with 7 Ra, 3 Np and 4 P, and a corner with 1 P. Through its 6 O, Np shares edges with 6 Ra, and corners with 4 P. Through its 4 O, P shares edges with 4 Ra, and corners with 1 Ra and 2 Np.", "The relaxed crystal is itself among the listed phases, one built by analogy with a form of Ba₂UP₂O₁₀.", "The magnetic order is undecided, since the lowest states are too close to rank with confidence.", "The gap depends on the order: in r²SCAN and on the same k-points, another state, with opposed spins and no net moment, has a gap that is 0.06 eV wider.", "The band gap is direct, at the zone-boundary point k = (0.5, 0.5, 0). Both edges of the gap belong to the majority spin. The valence bands are as high at the zone-boundary point k = (1, 0, 0), to within 0.01 eV. The conduction bands are as low at the zone-boundary point k = (0.5, 0.5, −0.5), to within 0.01 eV. r²SCAN puts the filled 5f levels of neptunium too high and the empty ones too low, so the real gap may be much wider than r²SCAN's, as it was by 1.5 to 2 eV in our tests of three dioxides. Here k is in the reciprocal axes of the conventional cell."]}, "run_times": {"relaxation_and_ground_state": ["r²SCAN single point, 9 runs: from 14 s (15 atoms, 30 k-points, light settings) to 71 s (30 atoms, 16 k-points, spin-polarised, light settings) on 4 vCPUs (Intel Xeon), summing to 5.0 min.", "r²SCAN single point, 12 runs (spin-polarised): from 18 s (30 atoms, 18 k-points, light settings) to 2.5 min (30 atoms, 120 k-points) on 16 vCPUs, summing to 9.5 min.", "r²SCAN relaxation (15 atoms, 48 k-points, spin-polarised, 10 steps): 1.9 min on 16 vCPUs (Intel Xeon).", "r²SCAN single point with band energies, 2 runs (15 atoms, 240 k-points, spin-polarised): 85 s (bands at 93 k-points) and 1.8 min (bands at 69 k-points) on 16 vCPUs (Intel Xeon).", "r²SCAN single point with band energies (15 atoms, 30 k-points, bands at 16 k-points, spin-polarised): 29 s on 4 vCPUs (Intel Xeon).", "r²SCAN+SOC single point with band energies, 2 runs (15 atoms, 30 k-points): 91 s (bands at 16 k-points) and 7.5 min (with a search for the band edges over many further k-points) on 16 vCPUs (Intel Xeon).", "Together these used 6.7 vCPU-hours."]}}